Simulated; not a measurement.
{"formula": "AgCrSnS4", "space_group": "Imma", "property": "electronic permittivity and Born charges", "method": {"name": "HSE06 perturbation theory, with the ions held, on the structure from r²SCAN, in its magnetic order", "program": "dft", "known_error": "In our tests of HSE06 on 15 magnetic insulators, beside four in which it gave no value or didn't finish, the electronic permittivity was typically 6% from the measured one, and no crystal's mean error was much over 10%, except in two compounds of Eu, whose values were 20 and 51% too high."}, "notes": ["The indices and the reflectance, at normal incidence, hold well below the gap and above the vibrations, and the polarisability is by Clausius and Mossotti's relation. A single permittivity is a mean over directions, and the single index and the reflectance follow from the mean electronic permittivity. The principal indices are listed lowest first, and the birefringence is their spread.", "Tensors have x along a and y in the plane of a and b, and a Born tensor is that of the atom at its site's listed position, with a row for each direction of the field. An element's sites are numbered in the structure's order.", "The structure's stability wasn't tested in HSE06.", "The values leave out spin–orbit coupling.", "The remaining notes are on the crystal's structure and ground state.", "r²SCAN can choose the wrong magnetic order, or give one to a crystal that really has none."], "caution": "Some of these results are doubtful; see the notes after them.", "values": {"electronic_permittivity": 7.61, "refractive_index": 2.76, "principal_refractive_indices": [2.748, 2.749, 2.779], "birefringence": 0.031, "reflectance_below_the_gap": 0.219, "electronic_polarisability_Å3_per_formula_unit": 23.6, "electronic_permittivity_tensor": [[7.55, 0, 0], [0, 7.56, 0], [0, 0, 7.72]], "born_charges_e": [{"site": "Ag", "mean": 0.94, "tensor": [[0.86, 0, 0], [0, 1.0, 0], [0, 0, 0.96]]}, {"site": "Cr", "mean": 2.11, "tensor": [[3.01, 0, 0.83], [0, 1.3, 0], [0.88, 0, 2.0]]}, {"site": "Sn", "mean": 4.06, "tensor": [[3.18, 0, 0], [0, 5.06, 1.55], [0, 1.52, 3.92]]}, {"site": "S1", "mean": -1.64, "tensor": [[-1.94, 0, 0], [0, -1.58, -0.28], [0, -0.51, -1.4]]}, {"site": "S2", "mean": -1.91, "tensor": [[-1.59, 0, -0.27], [0, -2.1, 0], [-0.14, 0, -2.04]]}]}, "structure": {"cell": {"a": 7.307, "b": 7.547, "c": 10.439}, "sites": [["Ag", "4e", 0, 0.25, 0.6419], ["Cr", "4c", 0.25, 0.25, 0.25], ["Sn", "4a", 0, 0, 0], ["S", "8h", 0, 0.0354, 0.2434], ["S", "8i", 0.2403, 0.25, 0.0166]], "relaxed_in": "r²SCAN", "starting_structure": "a calculated one from the Materials Project"}, "ground_state": {"method": "r²SCAN", "program": "dft", "energy_above_hull_meV_per_atom": 0, "magnetic_order": "antiferromagnetic"}, "notes_on_the_results": {"notes": ["Those differ slightly, which adds to the error of any difference between the runs, and can by itself fail a check.", "The field's first k-mesh was too coarse, so HSE06's response is from a finer one.", "Where the gap without exact exchange is narrow or closed, as it is here, HSE06's electronic permittivity can be far off.", "The remaining notes are on the crystal's structure and ground state.", "Without a U, the gap in r²SCAN of a compound with moments on an open d shell can be several times too narrow."]}, "run_times": {"this_property": ["HSE06 single point (28 atoms, 3×3×3 k-mesh, spin-polarised): 1.8 min on 16 vCPUs (Intel Xeon).", "HSE06 DFPT permittivity and Born charges with their ground state (28 atoms, 3×3×3 k-mesh, spin-polarised): 8.2 h on 32 vCPUs (AMD EPYC).", "PBEsol+U single point (28 atoms, 24 k-points, spin-polarised): 23 s on 4 vCPUs (AMD EPYC).", "PBEsol+U single point (28 atoms, 72 k-points, spin-polarised): 14 s on 16 vCPUs (AMD EPYC).", "PBEsol+U single point with band energies, 2 runs (28 atoms, 72 k-points, spin-polarised): 18 s (bands at 4 k-points) and 33 s (bands at 72 k-points) on 16 vCPUs (AMD EPYC).", "HSE06 DFPT permittivity and Born charges with their ground state (28 atoms, 64 k-points, further k-points of its own for the field's response, spin-polarised): 60 min on 32 vCPUs (Intel Xeon).", "Together these used 297 vCPU-hours."]}}